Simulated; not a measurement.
{"formula": "Ba5SrO6", "space_group": "C2/m", "property": "Seebeck coefficient against doping and temperature", "of": {"carriers": "electrons"}, "method": {"name": "Boltzmann equation at a constant relaxation time, on r²SCAN's bands with spin–orbit coupling", "program": "The DFT code and BoltzTraP2 26.3.1"}, "notes": ["BoltzTraP2 interpolated the bands from 463 k-points that symmetry leaves distinct, and misses further points near the edges by about 2 meV.", "Each mass is that of one parabolic band with as many electrons and the same conductivity or Seebeck coefficient.", "The values without an axis are for grains of all orientations side by side. In so low a symmetry the axes are the conductivity's principal ones, which are found anew at each doping and temperature.", "While one sign of carrier conducts, the coefficient depends on how the relaxation time changes with energy, and not on its length. The second set of values has scattering in proportion to the density of states, which in doped crystals missed measurements by more, nearly always falling short, and sometimes had the wrong sign.", "The highest power factor is sought among the dopings of 10¹⁷ to 10²¹ per cm³ that give the coefficient the carriers' own sign, and leave the Fermi level within 0.5 eV of the gap.", "Doping only moves the Fermi level in the static crystal's bands, which is crude at 10²¹ per cm³. Phonon drag and polarons are left out, and whether the crystal can be so doped or so heated isn't calculated.", "The remaining notes are on the crystal's structure and ground state.", "The gap in r²SCAN is typically 20 to 30% too narrow, by our tests."], "caution": "Some of these results are doubtful; see the notes after them.", "structure": {"cell": {"a": 6.717, "b": 11.636, "c": 6.706, "beta": 109.49}, "sites": [["Ba", "2a", 0, 0, 0], ["Ba", "4g", 0, 0.3355, 0], ["Ba", "4h", 0, 0.1672, 0.5], ["Sr", "2d", 0, 0.5, 0.5], ["O", "4i", 0.2611, 0, 0.7452], ["O", "8j", 0.2415, 0.3398, 0.7439]], "relaxed_in": "r²SCAN", "starting_structure": "a calculated one from the Alexandria database"}, "values": {"net_doping_per_cm3": [1e+18, 1e+19, 1e+20, 1e+21], "seebeck_coefficient_microvolt_per_K": {"300 K": [-516, -320, -141, -34], "600 K": [-607, -409, -218, -65], "900 K": [-657, -459, -264, -93]}, "seebeck_coefficient_with_scattering_by_density_of_states_microvolt_per_K": {"300 K": [-459, -267, -105, -23], "600 K": [-558, -361, -176, -43], "900 K": [-611, -413, -222, -65]}, "seebeck_coefficient_by_axis_microvolt_per_K": {"best conducting": {"300 K": [-514, -318, -141, -37], "600 K": [-606, -409, -218, -70], "900 K": [-660, -462, -267, -101]}, "second": {"300 K": [-514, -318, -140, -36], "600 K": [-603, -405, -214, -66], "900 K": [-660, -462, -267, -90]}, "third": {"300 K": [-523, -326, -144, -27], "600 K": [-611, -413, -221, -57], "900 K": [-651, -453, -258, -87]}}, "conductivity_over_relaxation_time_1e18_per_ohm_m_s": {"300 K": [0.054, 0.54, 5.4, 51], "600 K": [0.053, 0.53, 5.3, 50], "900 K": [0.052, 0.52, 5.2, 48]}, "conductivity_over_relaxation_time_by_axis_1e18_per_ohm_m_s": {"best conducting": {"300 K": [0.057, 0.57, 5.6, 54], "600 K": [0.055, 0.55, 5.5, 53], "900 K": [0.054, 0.54, 5.4, 52]}, "second": {"300 K": [0.055, 0.55, 5.4, 53], "600 K": [0.053, 0.53, 5.3, 52], "900 K": [0.052, 0.52, 5.2, 50]}, "third": {"300 K": [0.051, 0.51, 5.2, 47], "600 K": [0.052, 0.52, 5.2, 45], "900 K": [0.051, 0.51, 5.0, 44]}}, "fermi_level_above_the_conduction_band_bottom_eV": {"300 K": [-0.08, -0.02, 0.06, 0.3], "600 K": [-0.23, -0.11, 0.03, 0.29], "900 K": [-0.4, -0.22, -0.02, 0.28]}, "conductivity_mass_in_electron_masses": {"300 K": [0.52, 0.52, 0.52, 0.55], "600 K": [0.53, 0.53, 0.53, 0.57], "900 K": [0.54, 0.54, 0.54, 0.58]}, "seebeck_mass_in_electron_masses": {"300 K": [1.2, 1.2, 1.2, 1.1], "600 K": [1.2, 1.2, 1.2, 1.1], "900 K": [1.2, 1.2, 1.2, 1.1]}, "highest_power_factor_over_relaxation_time_1e10_W_per_m_K2_s": {"300 K": 11, "600 K": 29, "900 K": 49}, "doping_at_that_power_factor_per_cm3": {"300 K": 1e+20, "600 K": 3e+20, "900 K": 4e+20}, "seebeck_coefficient_at_that_power_factor_microvolt_per_K": {"300 K": -129, "600 K": -141, "900 K": -150}, "gap_of_these_bands_eV": 2.49}, "ground_state": {"method": "r²SCAN", "program": "dft", "energy_above_hull_meV_per_atom": 13, "magnetic_order": "none"}, "notes_on_the_results": {"notes": ["The bands have a gap of 2.49 eV, against a gap of 2.52 eV without spin–orbit coupling.", "Within 0.3 eV of their bottom, the conduction bands have minima at the zone-boundary point k = (0, 1, 0) (one valley) and at the zone-boundary point k = (0.5, 0.5, −0.5) (2 valleys, 0.01 eV higher). Here k is in the reciprocal axes of the conventional cell. Valleys with a barrier of under 15 meV between them count as one."], "on_the_method": {"known_error": "In our only tests with gaps over 1 eV in r²SCAN, on three oxides and TiCoSb, whose gaps reach 2.2 eV, it fell short of all 14 measured coefficients, typically by a third."}}, "run_times": {"this_property": ["r²SCAN+SOC single point with band energies, 3 runs (12 atoms, 36 k-points): from 20 s (bands at 55 k-points) to 81 s (bands at 274 k-points) on 16 vCPUs, summing to 2.9 min.", "BoltzTraP2, band interpolation and Boltzmann transport (12 atoms, 17 bands, 463 irreducible k-points): 10 s on 4 vCPUs (AMD EPYC).", "BoltzTraP2, band interpolation and search for valleys (12 atoms, 17 bands, 463 irreducible k-points): 5 s on 4 vCPUs (AMD EPYC).", "Together these used 47 vCPU-minutes."]}}